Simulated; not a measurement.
{"formula": "NiSi", "space_group": "Pmmn", "property": "core-level shift in X-ray photoemission", "of": {"line": "Ni 2p", "reference": "NiAl, in space group 221"}, "method": {"name": "r²SCAN without spin–orbit coupling, with a core electron lifted to the Fermi level on one atom in a supercell of 48 atoms, and the valence electrons relaxed (ΔSCF). Our own script subtracts the reference crystal's result", "program": "VASP 6.6.1", "known_error": "In our tests on 43 lines of metals it missed the measured shifts by 0.3 eV on average, and Pd's and Pt's in intermetallics were about 0.6 too high."}, "notes": ["A positive shift is a higher binding energy than the reference's. The initial-state part is from the level's depth in the ground state, and the screening part is positive where the hole is screened less well than in the reference. Satellites, vibrations and surfaces are left out.", "The level's depth is from the crystal's own cell, and the screening part from two runs of the supercell with the same settings, with the hole and without. There the hole's atom is a species of its own, and the others may have softer PAW files.", "The reference was calculated at its measured structure.", "The remaining notes are on the crystal's structure and ground state.", "The measured crystal that matches it was made under high pressure, and may be only metastable at normal pressure.", "A real form can lie above another if it is made at high pressure or temperature. DFT can also misrank two forms, as r²SCAN puts rutile above anatase, and hcp Co above bcc."], "structure": {"origin_choice": 2, "cell": {"a": 2.963, "b": 3.272, "c": 4.669}, "sites": [["Ni", "2a", 0.25, 0.25, 0.1569], ["Si", "2a", 0.25, 0.25, 0.6566]], "relaxed_in": "r²SCAN", "starting_structure": "a measured one from the Crystallography Open Database"}, "values": {"binding_energy_from_the_fermi_level_eV": 853.6, "binding_energy_shift_eV": 0.8, "initial_state_part_eV": 0.75, "screening_part_eV": 0.05, "counted_from": "the Fermi level", "reference_counted_from": "the Fermi level"}, "ground_state": {"method": "r²SCAN", "program": "our DFT code", "energy_above_hull_meV_per_atom": 61, "magnetic_order": "none"}, "notes_on_the_results": {"notes": ["The remaining notes are on the crystal's structure and ground state.", "The crystal lies 61 meV per atom above another structure of this formula, a measured one (COD 2300558) in space group Pnma."]}, "run_times": {"this_property": ["VASP, r²SCAN ground state with its core levels, 2 runs: 33 s (2 atoms, 8,788 k-points) and 1.7 min (4 atoms, 4,480 k-points) on 16 vCPUs (Intel Xeon).", "VASP, r²SCAN ΔSCF core-level binding energy from a ground state and a core-hole run, 2 runs: 3.7 min (32 atoms, 4×4×4 k-mesh) and 7.6 min (48 atoms, 48 k-points) on 16 vCPUs.", "Together these used 3.6 vCPU-hours.", "Its runs, timed or not, include those on its reference."]}}